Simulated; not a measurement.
{"formula": "SnSO4", "space_group": "P-1", "property": "band gap", "method": {"name": "HSE06, without phonons or spin–orbit coupling, but for the values that name the coupling", "program": "dft", "known_error": "In our tests on crystals other than halides to which it gave 4 to 6 eV, HSE06 missed 14 measured band gaps by 0.4 eV on average, nearly always too narrow, and 28 edges of absorption by as much, either way."}, "notes": ["HSE06's band edges were sought on its k-mesh, at points where the ground state's bands lie at or near their edges, and where its own levels pointed to a narrower gap. So a place that symmetry doesn't fix is usually taken from those bands, and is only rough.", "The change that spin–orbit coupling makes to the gap is from HSE06 made self-consistent with it.", "Coordinates of k are in the reciprocal axes of the conventional cell.", "The remaining notes are on the crystal's structure and ground state.", "A crystal with this formula and space group has been made, but this one began from another, predicted structure, and needn't have the same arrangement of atoms."], "values": {"band_gap_eV": 4.9, "gap_type": "indirect", "valence_top_at": "zone-boundary point k = (0, 0.5, 0.5)", "conduction_bottom_at": "zone-boundary point k = (0.5, 0, 0.5)", "least_direct_gap_eV": 5.26, "least_direct_gap_at": "near k = (0.03, 0.48, 0.34)", "band_gap_with_spin_orbit_eV": 4.86, "least_direct_gap_with_spin_orbit_eV": 5.21}, "structure": {"cell": {"a": 4.742, "b": 5.231, "c": 6.97, "alpha": 89.58, "beta": 83.99, "gamma": 86.05}, "sites": [["Sn", "2i", 0.2412, 0.33, 0.2451], ["S", "2i", 0.2562, 0.1203, 0.7408], ["O", "2i", 0.2041, 0.303, 0.5832], ["O", "2i", 0.1168, 0.2315, 0.9213], ["O", "2i", 0.152, 0.8651, 0.6995], ["O", "2i", 0.4318, 0.9258, 0.2492]], "relaxed_in": "r²SCAN+rVV10", "starting_structure": "a calculated one from the Alexandria database"}, "ground_state": {"method": "r²SCAN+rVV10", "program": "dft", "energy_above_hull_meV_per_atom": 63, "band_gap_eV": 4.12, "band_gap_with_spin_orbit_eV": 4.09, "magnetic_order": "none"}, "notes_on_the_results": {"notes": ["The remaining notes are on the crystal's structure and ground state.", "Another structure of this formula, a measured one (COD 2106908) in space group Pnma, lies 9 meV per atom below the crystal."]}, "run_times": {"this_property": ["HSE06 single point with band energies, 2 runs (12 atoms): 9 s (24 k-points, bands at 1 k-point) and 15 s (32 k-points, bands at 3 k-points) on 16 vCPUs (AMD EPYC).", "HSE06+SOC single point with band energies (12 atoms, 24 k-points, bands at 1 k-point): 32 s on 16 vCPUs (AMD EPYC).", "Together these used 15 vCPU-minutes."]}}